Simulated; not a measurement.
{"formula": "RbEuPSe4", "space_group": "P2_1/m", "property": "electric field gradients and quadrupole couplings", "method": {"name": "r²SCAN+rVV10", "program": "dft", "known_error": "In our tests on 74 crystals, none a known magnet or with a U, 83 quadrupole couplings lay typically 10% from the measured ones, but small ones can be far off, and in four salts with nearly degenerate d orbitals Fe's Mössbauer splittings were mostly 1.6 to 3 times too large."}, "notes": ["The gradients are for atoms at rest. Vzz is the tensor's principal value of largest size. A coupling is the size of eQVzz/h, for the isotope's tabulated quadrupole moment Q (Stone, IAEA, INDC(NDS)-0833, 2021). A site's number counts its element's sites in the structure's order.", "Spin–orbit coupling is left out, which can move the gradients at and beside Eu. In our tests it moved some heavy elements' by next to nothing, and Bi's in Bi₂Se₃ by over half.", "We haven't compared a gradient at Eu with measurement, so the known error doesn't cover it.", "The gradients are those of the magnetic state, whose order, uneven filling of the orbitals or slight distortion can give a site a gradient or an asymmetry that the structure's symmetry forbids. Where it makes a site's atoms differ, the largest is given. An NQR line leaves out the hyperfine field of that order, which would split it.", "The remaining notes are on the crystal's structure and ground state.", "r²SCAN can make the volume of a compound of divalent Eu 5% too small.", "r²SCAN puts europium's filled 4f states too high, so the real gap may be much wider than r²SCAN's.", "r²SCAN+rVV10 can choose the wrong magnetic order, or give one to a crystal that really has none."], "caution": "Some of these results are doubtful; see the notes after them.", "values": {"sites": {"Rb": {"Vzz_1e21_V_per_m2": 2.79, "asymmetry": 0.85, "Vzz_axis": "at 52° to its shortest bond (to Se)", "isotope": "87Rb", "quadrupole_coupling_size_MHz": 9.01, "highest_NQR_line_MHz": 5.02}, "Eu": {"Vzz_1e21_V_per_m2": -7.33, "asymmetry": 0.58, "isotope": "151Eu", "quadrupole_coupling_size_MHz": 160, "highest_NQR_line_MHz": 45.4}, "P": {"Vzz_1e21_V_per_m2": 0.57, "asymmetry": 0.52}, "Se1": {"Vzz_1e21_V_per_m2": 43.8, "asymmetry": 0.04}, "Se2": {"Vzz_1e21_V_per_m2": 45.5, "asymmetry": 0.06}, "Se3": {"Vzz_1e21_V_per_m2": 44.8, "asymmetry": 0.03}}}, "structure": {"cell": {"a": 6.745, "b": 6.962, "c": 9.283, "beta": 108.65}, "sites": [["Rb", "2e", 0.2212, 0.25, 0.4283], ["Eu", "2e", 0.273, 0.25, 0.9544], ["P", "2e", 0.6956, 0.25, 0.8091], ["Se", "2e", 0.8779, 0.25, 0.0544], ["Se", "2e", 0.8957, 0.25, 0.6628], ["Se", "4f", 0.4867, 0.5038, 0.7657]], "relaxed_in": "r²SCAN+rVV10", "starting_structure": "a calculated one, made by putting other elements into a structure from the Materials Project or the Crystallography Open Database and relaxing it with the learned potential PET-OMat"}, "ground_state": {"method": "r²SCAN+rVV10", "program": "dft", "energy_above_hull_meV_per_atom": 4, "magnetic_order": "antiferromagnetic", "kind_of_order_is_decided_in_this_method": false}, "notes_on_the_results": {"notes": ["Where the asymmetry is near 1, Vzz's sign and axis say little.", "The remaining notes are on the crystal's structure and ground state.", "The magnetic order is undecided, since the lowest states are too close to rank with confidence."]}, "run_times": {"this_property": ["r²SCAN+rVV10 single point with electric field gradients (28 atoms, 120 k-points, spin-polarised): 4.3 min on 16 vCPUs (Intel Xeon)."]}}